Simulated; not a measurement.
{"formula": "Ru2NbIn", "space_group": "Fm-3m", "property": "surface energy and work function", "of": {"face": "(1 1 1)", "terminations": ["half a plane of Ru, with Nb at 0.92 Å beneath it as cut", "half a plane of Ru, with In at 0.92 Å beneath it as cut"]}, "method": {"name": "r²SCAN on a slab", "program": "dft", "known_error": "In our r²SCAN tests, work functions were 0.2 eV too low on average and up to 0.7 (37 faces of 16 crystals), and five elements' mean surface energies within 21% of measurement; compounds' are untested."}, "notes": ["The surface stress is rough: in our test on one face of a metal, it went from 0.8 to 1.9 N/m with the mesh and the thickness.", "The cut leaves half of one plane on each side, and a face that ends in a whole plane can have very different values.", "The cut breaks 17.2 Nb–In (3.17 Å), 17.2 Ru–In (2.75 Å), 17.2 Ru–Nb (2.75 Å) and 17.2 Ru–Ru (3.17 Å) bonds per nm², for the two new faces together.", "The slab's two sides differ, so its energy and stress are their means, and any pair of numbers is in the order of the terminations.", "The slab is bare and stoichiometric. A learned potential (PET-OMat) chose its cut and starting positions, from which r²SCAN relaxed it, with its middle held. A reconstruction may have been missed, and no other thickness was tried."], "values": {"mean_surface_energy_J_per_m2": 2.76, "work_function_eV": [3.95, 4.48], "mean_tensile_surface_stress_averaged_over_directions_N_per_m": 2.3, "outer_atoms_move_out_from_slab_middle_A": [{"Ru": -0.17}, {"Ru": -0.44}]}, "structure": {"cell": {"a": 6.34}, "sites": [["Ru", "8c", 0.25, 0.25, 0.25], ["Nb", "4a", 0, 0, 0], ["In", "4b", 0.5, 0.5, 0.5]], "relaxed_in": "r²SCAN", "starting_structure": "a calculated one from the Open Quantum Materials Database", "slab": {"atoms": 32, "thickness_A": 14.6, "surface_cell": {"a": 4.48, "b": 7.77, "gamma": 90.0}}}, "ground_state": {"method": "r²SCAN", "program": "dft", "energy_above_hull_meV_per_atom": 0, "magnetic_order": "none"}, "notes_on_the_results": {"notes": ["Another cut of this face gives 2.84 J/m², as the mean of its two sides.", "Another cut of this face gives 2.8 J/m²."]}, "run_times": {"this_property": ["The learned potential PET-OMat, first guess at the structure, which DFT may not use (4 atoms): 10 s on 4 vCPUs (AMD EPYC).", "The learned potential PET-OMat, screening and relaxations of candidate slabs, 3 runs (at most 112 atoms): from 22 s (1 face) to 51 s (8 faces) on 16 vCPUs, summing to 95 s.", "r²SCAN relaxation in a fixed cell, 6 runs (cell with vacuum): from 21 s (16 atoms, 81 k-points, 6 steps) to 2.4 min (32 atoms, 45 k-points, 8 steps) on 16 vCPUs (Intel Xeon), summing to 6.3 min.", "r²SCAN single point, 7 runs: from 23 s (16 atoms, 169 k-points, cell with vacuum) to 74 s (40 atoms, 81 k-points, cell with vacuum) on 16 vCPUs, summing to 5.2 min.", "r²SCAN single point, 4 runs: from 43 s (4 atoms, 3,042 k-points) to 69 s (4 atoms, 3,393 k-points) on 4 vCPUs (Intel Xeon), summing to 3.6 min.", "Together these used 3.7 vCPU-hours.", "These runs were for 6 cuts of its faces together."]}}